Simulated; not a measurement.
{"formula": "Tl2Pd3(P2O7)2", "space_group": "Imma", "property": "elastic stiffness", "method": {"name": "r²SCAN, from the stresses under small strains with the atoms relaxed, at 0 K", "program": "dft", "known_error": "In our tests of r²SCAN on semiconductors and insulators without moments, the bulk modulus was typically 6% from the measured one (167 crystals), and the shear modulus 4%, mostly too high (57)."}, "notes": ["The values leave out spin–orbit coupling.", "The remaining notes are on the crystal's structure and ground state.", "In our tests on compounds of Rh, Ir, Pd, Pt or Au with oxygen or a halogen, the gap in r²SCAN was typically 30 to 50% narrower than HSE06's, which may itself be too wide."], "caution": "Some of these results are doubtful; see the notes after them.", "structure": {"cell": {"a": 10.011, "b": 14.091, "c": 10.034}, "sites": [["Tl", "8h", 0, 0.0258, 0.3116], ["Pd", "4a", 0, 0, 0], ["Pd", "4c", 0.25, 0.25, 0.25], ["Pd", "4e", 0, 0.25, 0.55], ["P", "16j", 0.2187, 0.1495, 0.978], ["O", "8i", 0.1682, 0.25, 0.9209], ["O", "16j", 0.1324, 0.142, 0.5545], ["O", "16j", 0.1426, 0.0733, 0.9028], ["O", "16j", 0.1867, 0.1465, 0.1269]], "relaxed_in": "r²SCAN", "starting_structure": "a calculated one from the Materials Project"}, "values": {"bulk_modulus_GPa": null, "shear_modulus_GPa": null, "young_modulus_GPa": null, "poisson_ratio": null, "elastically_stable": null, "elastic_constants_GPa": null, "density_g_per_cm3": 5.05}, "ground_state": {"method": "r²SCAN", "program": "dft", "energy_above_hull_meV_per_atom": 0, "magnetic_order": "none"}, "notes_on_the_results": {"notes": ["A strain of about 1% moves atoms by up to 0.25 Å, too far for the stresses to be taken as linear in it, so there are no reliable elastic constants. The crystal is very soft along that motion, or unstable. Atoms of the site O3, counting that element's sites in the structure's order, move furthest, one of them roughly along [11−1], under the strain ε₃ = +1%, ε₆ = −1.5% (x along a and y in the plane of a and b).", "A linear fit to the stresses all the same gives, in GPa, C₁₁ = 150, C₁₂ = 50.5, C₁₃ = 0.5, C₂₂ = 80.6, C₂₃ = 1.6, C₃₃ = 27.3, C₄₄ = 11.4, C₅₅ = 2.1, C₆₆ = 16.4 (atoms relaxed under strains of about 1%, x along a and y in the plane of a and b). Hill's mean of those gives a bulk modulus of 30.4 GPa and a shear modulus of 13.3 GPa. These numbers may be far off, and don't count as results."]}, "run_times": {"this_property": ["r²SCAN relaxation in a fixed cell for the elastic constants, 6 runs (46 atoms, 3×3×3 k-mesh): from 33 s to 96 s (both of those: 7 steps) on 16 vCPUs, summing to 5.4 min."]}}